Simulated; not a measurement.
{"formula": "La3Rh8In", "space_group": "R3m", "property": "electric field gradients and quadrupole couplings", "method": {"name": "r²SCAN", "program": "dft", "known_error": "In our tests on 74 crystals, 83 quadrupole couplings of various elements lay typically 10% from the measured ones, and within 25% four times in five, though small ones can be far off."}, "notes": ["The gradients are for atoms at rest. Vzz is the tensor's principal value of largest size. A coupling is the size of eQVzz/h, for the isotope's tabulated quadrupole moment Q (Stone, IAEA, INDC(NDS)-0833, 2021). A site's number counts its element's sites in the structure's order.", "Spin–orbit coupling is left out, which can move the gradients at and beside In. In our tests it moved some heavy elements' by next to nothing, and Bi's in Bi₂Se₃ by over half."], "structure": {"cell": {"a": 5.366, "c": 26.389}, "sites": [["La", "3a", 0, 0, 0], ["La", "3a", 0, 0, 0.127], ["La", "3a", 0, 0, 0.5055], ["Rh", "3a", 0, 0, 0.3143], ["Rh", "3a", 0, 0, 0.8146], ["Rh", "9b", 0.1663, 0.8337, 0.8999], ["Rh", "9b", 0.1679, 0.8321, 0.3965], ["In", "3a", 0, 0, 0.6286]], "relaxed_in": "r²SCAN", "starting_structure": "a calculated one from the Alexandria database"}, "values": {"sites": {"La1": {"Vzz_1e21_V_per_m2": 9.73, "asymmetry": 0.0, "isotope": "139La", "quadrupole_coupling_size_MHz": 48.4, "highest_NQR_line_MHz": 10.4}, "La2": {"Vzz_1e21_V_per_m2": -0.09, "asymmetry": 0.0, "isotope": "139La", "quadrupole_coupling_size_MHz": 0.43, "highest_NQR_line_MHz": 0.092}, "La3": {"Vzz_1e21_V_per_m2": -8.76, "asymmetry": 0.0, "isotope": "139La", "quadrupole_coupling_size_MHz": 43.7, "highest_NQR_line_MHz": 9.35}, "Rh1": {"Vzz_1e21_V_per_m2": -1.93, "asymmetry": 0.0}, "Rh2": {"Vzz_1e21_V_per_m2": -7.67, "asymmetry": 0.0}, "Rh3": {"Vzz_1e21_V_per_m2": -4.71, "asymmetry": 0.62}, "Rh4": {"Vzz_1e21_V_per_m2": -6.05, "asymmetry": 0.51}, "In": {"Vzz_1e21_V_per_m2": -0.5, "asymmetry": 0.0, "Vzz_axis": "along c (towards a neighbouring La)", "isotope": "115In", "quadrupole_coupling_size_MHz": 9.27, "highest_NQR_line_MHz": 1.54}}}, "ground_state": {"method": "r²SCAN", "program": "dft", "energy_above_hull_meV_per_atom": 52, "magnetic_order": "none"}, "notes_on_the_results": {"notes": ["By Löwdin's projections, In's p orbital along the axis of Vzz holds 0.66 electrons, and the two across it 0.66 each on average. These counts move charge from anions to cations, so they compare only between sites with like neighbours, and to about 0.03 electron. In our tests an imbalance of under 0.2 electron followed the gradient poorly.", "At La1, La2, La3, Rh1, Rh2, Rh3 and Rh4, a coarser mesh of k-points may change the gradient by up to a quarter, or by 0.04 × 10²¹ V/m² where it is small."]}, "run_times": {"this_property": ["r²SCAN single point with electric field gradients (12 atoms, 864 k-points): 30 s on 16 vCPUs (AMD EPYC).", "r²SCAN single point with electric field gradients (12 atoms, 500 k-points): 61 s on 4 vCPUs (AMD EPYC).", "r²SCAN single point (12 atoms, 500 k-points): 74 s on 4 vCPUs (AMD EPYC).", "Together these used 17 vCPU-minutes."]}}